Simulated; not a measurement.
{"formula": "K2Cu3US5", "space_group": "Cmcm", "property": "relaxed structure and formation energy", "method": {"name": "r²SCAN", "program": "dft", "known_error": "On compounds of Pa to Cm in our tests, with or without rVV10, it missed over 50 measured formation enthalpies by 0.07 to 0.08 eV per atom and 147 volumes by 2.2% on average."}, "notes": ["A learned potential took the relaxation's first steps, and DFT finished it. No distortion of lower symmetry was looked for, except any that an order of spins or orbitals brings, so the crystal may be unstable against one.", "The values with spin–orbit coupling rest on a further run, with no atom moved and the spins started along c. All the others leave it out. With Pa to Cm we haven't tested the coupling's effect on the formation energy against measurement, and it can differ much between functionals and between programs.", "The hull is built from a list of measured and predicted phases of these elements, in the same method. Most of those were relaxed by a learned potential and then loosely by DFT, which in a few left the potential's cell as it was.", "In our tests the cohesive energies of 22 transition metals missed by 0.4 eV per atom on average, and a compound carries its elements' errors in proportion.", "In our tests the cohesive energies of Th to Cm missed by up to 1 eV per atom.", "The states at the Fermi level are averaged over about 0.1 eV.", "A label such as Cu1 counts that element's sites, in the structure's order.", "The formation energy is relative to bcc K, fcc Cu, α-U and orthorhombic S₈.", "Our list of phases has no other structure of this formula, so none was compared.", "A partly filled 5f shell has several states in r²SCAN, and a calculation can end in one that is up to 0.1 eV per atom above the lowest, with another gap and another ranking of the magnetic orders.", "The moments on uranium are the spins alone, without the orbital moment, which opposes the spin and is usually as large or larger. The real moments on uranium, and their order, may be quite different, or they may vanish.", "Uranium has no stable isotope, so this crystal is radioactive.", "r²SCAN puts the filled 5f levels of uranium too high and the empty ones too low, which can close a gap.", "r²SCAN can give a metal moments that are too large, or that the real one lacks, and can choose the wrong order."], "caution": "Some of these results are doubtful; see the notes after them.", "structure": {"cell": {"a": 3.927, "b": 13.953, "c": 17.661}, "sites": [["K", "8f", 0, 0.264, 0.1322], ["Cu", "4c", 0, 0.0531, 0.25], ["Cu", "8f", 0, 0.4593, 0.6454], ["U", "4a", 0, 0, 0], ["S", "4c", 0, 0.6442, 0.25], ["S", "8f", 0, 0.0534, 0.6435], ["S", "8f", 0, 0.3751, 0.5324]], "relaxed_in": "r²SCAN", "before_relaxation": {"source": "a measured one from the Crystallography Open Database", "space_group": "Cmcm", "cell": {"a": 3.937, "b": 13.813, "c": 17.5}, "sites": [["K", "8f", 0, 0.2635, 0.1346], ["Cu", "4c", 0, 0.055, 0.25], ["Cu", "8f", 0, 0.4564, 0.644], ["U", "4a", 0, 0, 0], ["S", "4c", 0, 0.6487, 0.25], ["S", "8f", 0, 0.0545, 0.6414], ["S", "8f", 0, 0.3733, 0.529]]}}, "values": {"formation_energy_eV_per_atom": -1.163, "energy_above_hull_meV_per_atom": 0, "cohesive_energy_eV_per_atom": 4.22, "band_gap_eV": 0.0, "states_at_fermi_level_per_eV_per_atom": 0.3, "unenhanced_sommerfeld_coefficient_mJ_per_K2_per_mol_of_atoms": 0.7, "density_g_per_cm3": 4.58, "volume_Å3_per_atom": 21.99, "magnetic_order": "antiferromagnetic", "kind_of_order_is_decided_in_this_method": false, "net_moment_μB_per_formula_unit": 0.0, "formation_energy_with_spin_orbit_eV_per_atom": -1.168, "band_gap_with_spin_orbit_eV": 0.0, "states_at_fermi_level_with_spin_orbit_per_eV_per_atom": 0.31, "dimensions_of_bonding": 3, "is_polar": false, "nearest_neighbours_Å": {"Cu–S": 2.32, "U–S": 2.64, "K–S": 3.22}, "neighbours": {"K": "7 S at 3.22 to 3.31 Å", "Cu1": "4 S (2 at 2.34 and 2 at 2.40 Å) and 4 Cu at 2.70 Å [CuS₄ tetrahedron, angles 103 to 114°]", "Cu2": "4 S (1 at 2.32, 1 at 2.34 and 2 at 2.36 Å), 2 Cu at 2.70 Å and 2 U at 3.28 Å [CuS₄ tetrahedron, angles 106 to 112°]", "U": "6 S (2 at 2.64 and 4 at 2.69 Å) and 4 Cu at 3.28 Å [US₆ octahedron, angles 86 to 94°]", "S1": "4 Cu at 2.34 Å and 4 K at 3.31 Å", "S2": "3 Cu (2 at 2.36 and 1 at 2.40 Å), 1 U at 2.64 Å and 2 K at 3.22 Å", "S3": "1 Cu at 2.32 Å, 2 U at 2.69 Å and 3 K (2 at 3.28 and 1 at 3.30 Å)"}, "shortest_distances_of_other_pairs_Å": {"K–Cu": 3.6, "K–K": 3.93, "U–U": 3.93}, "lowest_mixture_of_other_formulas": [{"formula": "K6Cu12U2S15", "space_group": "Ia-3d", "share_of_atoms": 0.66, "formation_energy_eV_per_atom": -0.968, "structure_is_from": "the Materials Project"}, {"formula": "KCuUS3", "space_group": "Cmcm", "share_of_atoms": 0.278, "formation_energy_eV_per_atom": -1.503, "structure_is_from": "the Materials Project"}, {"formula": "K3US4", "space_group": "P2/c", "share_of_atoms": 0.055, "formation_energy_eV_per_atom": -1.65, "structure_is_from": "Alexandria"}, {"formula": "KS3", "space_group": "P2_1/c", "share_of_atoms": 0.007, "formation_energy_eV_per_atom": -0.625, "structure_is_from": "the Materials Project"}], "energy_above_that_mixture_meV_per_atom": -11}, "measured": ["Measured at 153 K: a = 3.937 Å, b = 13.813 Å and c = 17.500 Å (Gray et al., Inorganic Chemistry, 2007; COD 4339903). The relaxed volume is 1.7% larger. In the measured cell, the relaxed fractional coordinates put every atom within 0.07 Å of its measured place.", "Measured: volume 21.63 Å³/atom (153 K, diffraction)."], "notes_on_the_results": {"notes": ["Through its 4 S, Cu1 shares edges with 4 Cu, and corners with 2 Cu (Cu–S–Cu 114°) and 2 U. Through its 4 S, Cu2 shares edges with 2 Cu and 2 U, and corners with 3 Cu (Cu–S–Cu 104 to 112°). Through its 6 S, U shares edges with 4 Cu and 2 U, and corners with 2 Cu. That count leaves out K.", "The relaxed crystal is itself among the listed phases, one from the Materials Project, and the Materials Project or the COD lists a sample in its space group.", "The magnetic order is undecided, since the lowest states are too close to rank with confidence."]}, "run_times": {"relaxation_and_ground_state": ["r²SCAN single point (22 atoms, 20 k-points, spin-polarised): 97 s on 4 vCPUs (AMD EPYC).", "r²SCAN single point, 16 runs: from 23 s (22 atoms, 120 k-points, light settings) to 8.2 min (44 atoms, 120 k-points, spin-polarised) on 16 vCPUs (AMD EPYC), summing to 58 min.", "r²SCAN single point (88 atoms, 48 k-points, spin-polarised, light settings): 20 min on 32 vCPUs (AMD EPYC).", "r²SCAN relaxation (22 atoms, 96 k-points, spin-polarised, 7 steps): 5.8 min on 16 vCPUs (AMD EPYC).", "r²SCAN single point, with its SCF unconverged (88 atoms, 48 k-points, spin-polarised, light settings): 43 min on 32 vCPUs (AMD EPYC).", "r²SCAN single point, out of memory (88 atoms, 48 k-points, spin-polarised, light settings): 2 s on 32 vCPUs (AMD EPYC).", "r²SCAN single point with band energies (44 atoms, 120 k-points, bands at 86 k-points, spin-polarised): 9.4 min on 16 vCPUs (AMD EPYC).", "r²SCAN single point with density of states (44 atoms, 24 k-points, 192-point k-mesh for the density of states, spin-polarised): 3.1 min on 16 vCPUs (AMD EPYC).", "r²SCAN+SOC single point with density of states (44 atoms, 24 k-points, 192-point k-mesh for the density of states): 63 min on 16 vCPUs (AMD EPYC).", "Together these used 71 vCPU-hours."]}}